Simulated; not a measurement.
{"series": "The residual resistivity of CuAl2 (θ phase) with O between the sites", "what_changes": "their number", "about": "These values are gathered from the members' own records, and the series may have further members that aren't given here. A pair of members is compared in the methods that have both. The methods disagree on it if two put it in opposite orders, each by more than any stated margin, and it's otherwise too close to tell if one is within that margin. Signs are counted likewise. A percentage is null where the mean size is within the margin. Agreement between methods doesn't show that they're right.", "quantities": [{"quantity": "the residual resistivity, in µΩ·cm", "methods_and_checks": ["The Kubo–Greenwood formula on plane-wave DFT in VASP, with our own extrapolation from an added scattering rate η to none, in three random supercells of about 200 sites, with their atoms at rest after relaxations by a learned potential and then PBEsol. That potential alone chose the place between the sites. The cells' scatter leaves a value unsure by several per cent or more, in all the methods alike, so close members' order is unsure. We didn't calculate whether a crystal would hold so much disorder. We compared about 680 of our results with about 3 defects for each 100 sites, in PBEsol, with the dilute limit by another method and program, which they needn't match exactly. In hosts with ample carriers, about 530 defects with no spin gave a median of 0.99 times that limit, with four fifths between 0.78 and 1.22 times, and all between 0.3 and 2.5. Another 70 weak scatterers, whose limit is under 5 µΩ·cm, gave 0.8 to 2.3 times, and 34 that were run with spin 0.2 to 1.9. In semimetals and other hosts with few carriers, 46 gave 0.1 to 3.3 times. That leaves out the cases that we call unresolved and ten whose guests lay in another place, and no larger amount was compared. The functionals share these errors, so their spread is no bound on them. This method narrowly passed its lab check on crystals. r²SCAN (or PBEsol, for three with moments) was off by a factor of 1.32 on average, where our limit for passing is 1.35, against the measured residual resistivities of 21 crystals with 2 to 26% of vacancies or solutes. It gave 0.6 to 1.3 times the measured value, but 3.5 times for one nitride whose perfect crystal is unstable. It put in the right order all ten pairs that differ only in amount, and whose measured values differ by over 20%. None had interstitials or exchanged atoms, and none was of NiAl, TiN, Ru, Mo, Rh or Ir."], "members": [{"member": "2.9 for each 100 of all its sites", "r²SCAN": 22.2, "PBEsol": 21.6, "LDA": 21.3}, {"member": "6.2 for each 100 of all its sites", "r²SCAN": 41.2, "PBEsol": 40.3, "LDA": 39.5}, {"member": "11.9 for each 100 of all its sites", "note": "A cell changed its shape by 4%, which a film's surroundings might not allow.", "r²SCAN": 60.7, "PBEsol": 59.0, "LDA": 58.5}], "agreement": {"margin": 2.0, "all methods": {"on_each_member's_sign": {"agree": 3, "disagree": 0}, "on_each_pair's_order": {"agree": 3, "disagree": 0}}, "PBEsol against r²SCAN": {"on_each_member's_sign": {"agree": 3, "disagree": 0}, "on_each_pair's_order": {"agree": 3, "disagree": 0}, "mean_difference": -1.07, "mean_absolute_difference_as_percent_of_the_mean_size": 2.6, "mean_absolute_difference_in_changes_between_members_as_percent_of_their_mean_size": 2.9}, "LDA against r²SCAN": {"on_each_member's_sign": {"agree": 3, "disagree": 0}, "on_each_pair's_order": {"agree": 3, "disagree": 0}, "mean_difference": -1.6, "mean_absolute_difference_as_percent_of_the_mean_size": 3.9, "mean_absolute_difference_in_changes_between_members_as_percent_of_their_mean_size": 3.4}}}]}